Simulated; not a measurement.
{"formula": "Nb2WMo2", "space_group": "Cmcm", "property": "relaxed structure and formation energy", "method": {"name": "r²SCAN", "program": "dft", "known_error": "On alloys and other crystals with few anions or none in our tests, it missed measured formation enthalpies by 0.05 eV per atom and volumes by 1.5% on average. Its competing phases and elements may have used any of our builds. Put on one zero, their energies agreed within 0.13 meV per atom in nine of ten, but about one magnetic run in fifty ended in another state."}, "notes": ["A learned potential took the relaxation's first steps, and DFT finished it. No distortion of lower symmetry was looked for, except any that an order of spins or orbitals brings, so the crystal may be unstable against one.", "The values with spin–orbit coupling rest on a further run, with no atom moved. All the others leave it out.", "The hull is built from a list of measured and predicted phases of these elements, in the same method. Most of those were relaxed by a learned potential and then loosely by DFT, which in a few left the potential's cell as it was.", "In our tests the cohesive energies of 22 transition metals missed by 0.4 eV per atom on average, and a compound carries its elements' errors in proportion.", "The states at the Fermi level are averaged over about 0.1 eV.", "A label such as Nb1 counts that element's sites, in the structure's order.", "The formation energy is relative to bcc Nb, bcc W and bcc Mo.", "Our list of phases has no other structure of this formula, so none was compared."], "structure": {"cell": {"a": 3.206, "b": 22.651, "c": 4.552}, "sites": [["Nb", "4c", 0, 0.05, 0.25], ["Nb", "4c", 0, 0.8496, 0.25], ["W", "4c", 0, 0.6531, 0.25], ["Mo", "4c", 0, 0.2487, 0.25], ["Mo", "4c", 0, 0.449, 0.25]], "relaxed_in": "r²SCAN", "before_relaxation": {"source": "a calculated one from the Alexandria database", "space_group": "Cmcm", "cell": {"a": 3.223, "b": 22.766, "c": 4.566}, "sites": [["Nb", "4c", 0, 0.0501, 0.25], ["Nb", "4c", 0, 0.8496, 0.25], ["W", "4c", 0, 0.6531, 0.25], ["Mo", "4c", 0, 0.2486, 0.25], ["Mo", "4c", 0, 0.4491, 0.25]]}}, "values": {"formation_energy_eV_per_atom": -0.096, "energy_above_hull_meV_per_atom": 23, "cohesive_energy_eV_per_atom": 6.51, "band_gap_eV": 0.0, "states_at_fermi_level_per_eV_per_atom": 0.52, "unenhanced_sommerfeld_coefficient_mJ_per_K2_per_mol_of_atoms": 1.21, "density_g_per_cm3": 11.28, "volume_Å3_per_atom": 16.53, "magnetic_order": "none", "formation_energy_with_spin_orbit_eV_per_atom": -0.09, "band_gap_with_spin_orbit_eV": 0.0, "states_at_fermi_level_with_spin_orbit_per_eV_per_atom": 0.52, "dimensions_of_bonding": 3, "is_polar": false, "nearest_neighbours_Å": {"W–Mo": 2.69, "Nb–Mo": 2.76}, "neighbours": {"Nb1": "6 Mo (4 at 2.78 and 2 at 2.79 Å), 2 W at 2.83 Å and 6 Nb (4 at 3.21 and 2 at 3.22 Å)", "Nb2": "6 Mo (2 at 2.76, 2 at 2.79 and 2 at 3.18 Å), 4 W at 2.78 Å and 4 Nb (2 at 3.21 and 2 at 3.22 Å)", "W": "6 Mo (2 at 2.69, 2 at 3.18 and 2 at 3.25 Å), 6 Nb (4 at 2.78 and 2 at 2.83 Å) and 2 W at 3.21 Å", "Mo1": "4 W (2 at 2.69 and 2 at 3.18 Å), 6 Mo (4 at 2.78 and 2 at 3.21 Å) and 4 Nb (2 at 2.79 and 2 at 3.18 Å)", "Mo2": "8 Nb (2 at 2.76, 4 at 2.78 and 2 at 2.79 Å), 4 Mo (2 at 3.21 and 2 at 3.24 Å) and 2 W at 3.25 Å"}, "lowest_mixture_of_other_formulas": [{"formula": "Nb3W2Mo3", "space_group": "Immm", "share_of_atoms": 0.8, "formation_energy_eV_per_atom": -0.117, "structure_is_by_analogy": true}, {"formula": "NbMo", "space_group": "Pm-3m", "share_of_atoms": 0.2, "formation_energy_eV_per_atom": -0.13, "structure_is_from": "OQMD"}], "energy_above_that_mixture_meV_per_atom": 23}, "notes_on_the_results": {"notes": ["The relaxed crystal is itself among the listed phases, one from Alexandria.", "No lower state came from starting with parallel or opposed spins."]}, "run_times": {"relaxation_and_ground_state": ["The learned potential PET-MAD, first guess at the structure, which DFT may not use (10 atoms): 14 s on 4 vCPUs (Intel Xeon).", "r²SCAN single point, 11 runs: from 9 s (10 atoms, 336 k-points, light settings) to 1.9 min (20 atoms, 168 k-points, spin-polarised, light settings) on 4 vCPUs, summing to 7.4 min.", "r²SCAN single point (20 atoms, 192 k-points, spin-polarised, light settings): 4 s on one H100 GPU.", "r²SCAN relaxation, 2 runs (10 atoms, 6 steps): 31 s (336 k-points) and 34 s (540 k-points) on 4 vCPUs.", "r²SCAN single point with band energies (10 atoms, 405 k-points, bands at 239 k-points): 18 s on 4 vCPUs (AMD EPYC 9R45).", "r²SCAN single point with density of states (10 atoms, 189 k-points, 1,512-point k-mesh for the density of states): 19 s on 4 vCPUs (Intel Xeon 6975P-C).", "r²SCAN+SOC single point with density of states (10 atoms, 189 k-points, 1,512-point k-mesh for the density of states): 26 s on 16 vCPUs (AMD EPYC).", "Together these used 44 vCPU-minutes and 4 s of an H100."]}}